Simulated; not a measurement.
{"formula": "Cu3Se2", "space_group": "R32", "property": "magnetic moments under pressure", "method": {"name": "r²SCAN, from cells of slightly less and more volume with the shape and atoms relaxed, at 0 K", "program": "dft", "known_error": "In our tests of r²SCAN on three strongly magnetic metals, the net moment's fall with pressure was within 12% of the measured one in two of them, but three times too small in YFe₂, and in 29 crystals whose d ln m/d ln V was 1 or more, another meta-GGA found no magnetic order in half, and typically differed by a factor of two in the rest."}, "caution": "Some of these results are doubtful; see the notes after them.", "values": {"log_moment_slope_with_log_volume": null, "hydrostatic_bulk_modulus_GPa": 71.9}, "structure": {"cell": {"a": 6.241, "c": 7.488}, "sites": [["Cu", "9d", 0.2458, 0, 0], ["Se", "6c", 0, 0, 0.2656]], "relaxed_in": "r²SCAN", "starting_structure": "a calculated one from the Alexandria database"}, "ground_state": {"method": "r²SCAN", "program": "dft", "energy_above_hull_meV_per_atom": 39, "magnetic_order": "ferromagnetic", "kind_of_order_is_decided_in_this_method": false}, "notes_on_the_results": {"notes": ["With 2% less and more volume (steps of 0.02 in ln V), and the shape and atoms relaxed, in the same magnetic order, the pressure changes by +1.48 and −1.39 GPa, which is a bulk modulus of 71.9 GPa. Each 1% of volume changes a by 0.18% and c by 0.64%.", "The integral of the spin density's size, which is 0.12 μB per atom, changes by −34.01% when squeezed and by +14.11% when stretched. Those make no single slope, as where the spin state changes. The squeezed side alone gives a d ln m/d ln V of 17.00 and the stretched side 7.05, and neither counts as a result.", "The remaining notes are on the crystal's structure and ground state.", "The crystal lies 39 meV per atom above another structure of this formula, a measured one (COD 9009856) in space group P-42_1m.", "The magnetic order is undecided, since the lowest states are too close to rank with confidence. DFT often gives a metal weak moments that the real one lacks, so this one's may not be real."]}, "run_times": {"this_property": ["r²SCAN relaxation in a fixed cell, 7 runs (5 atoms, 1,024 k-points, spin-polarised): from 15 s (1 step) to 49 s (4 steps) on 16 vCPUs (Intel Xeon), summing to 3.5 min."]}}